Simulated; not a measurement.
{"formula": "Zr10Si7", "space_group": "P-31m", "property": "surface energy and work function", "of": {"face": "(1 0 -1 1)", "termination": "Zr, with Si at 0.50 Å beneath it as cut"}, "method": {"name": "r²SCAN on a slab", "program": "dft", "known_error": "In our r²SCAN tests, work functions were 0.2 eV too low on average and up to 0.7 (37 faces of 16 crystals), and five elements' mean surface energies within 21% of measurement; compounds' are untested."}, "notes": ["The surface stress is rough: in our test on one face of a metal, it went from 0.8 to 1.9 N/m with the mesh and the thickness.", "The cut parts a slightly buckled plane of atoms, and a face that ends in the whole plane can have very different values.", "The cut breaks 24.6 Zr–Si (2.59 to 3.03 Å) and 24.6 Zr–Zr (2.83 to 3.70 Å) bonds per nm², for the two new faces together.", "The slab is bare and stoichiometric. A learned potential (PET-OMat) chose its cut and starting positions, from which r²SCAN relaxed it. A reconstruction may have been missed, and no other thickness was tried."], "values": {"surface_energy_J_per_m2": 1.91, "work_function_eV": 3.45, "tensile_surface_stress_averaged_over_directions_N_per_m": 2.4, "outer_atoms_move_out_from_slab_middle_A": {"Zr": -0.26}}, "structure": {"cell": {"a": 8.102, "c": 5.665}, "sites": [["Zr", "2c", "1/3", "2/3", 0], ["Zr", "2d", "1/3", "2/3", 0.5], ["Zr", "6k", 0.2639, 0, 0.2581], ["Si", "1a", 0, 0, 0], ["Si", "6k", 0.3893, 0, 0.7533]], "relaxed_in": "r²SCAN", "starting_structure": "a guess, made by putting other elements into another crystal's structure, and relaxing or resizing it with learned potentials", "slab": {"atoms": 51, "thickness_A": 13.2, "surface_cell": {"a": 8.1, "b": 9.89, "gamma": 65.8}}}, "ground_state": {"method": "r²SCAN", "program": "dft", "energy_above_hull_meV_per_atom": 77, "magnetic_order": "none"}, "run_times": {"this_property": ["The learned potential PET-OMat, first guess at the structure, which DFT may not use (17 atoms): 7 s on 4 vCPUs (Intel Xeon).", "The learned potential PET-OMat, screening and relaxations of candidate slabs, 3 runs (at most 112 atoms): from 60 s (1 face) to 2.4 min (13 faces) on 16 vCPUs, summing to 4.9 min.", "r²SCAN relaxation in a fixed cell, 4 runs (cell with vacuum): from 16 s (34 atoms, 25 k-points, 5 steps) to 2.0 min (51 atoms, 20 k-points, 6 steps) on 16 vCPUs, summing to 4.5 min.", "r²SCAN single point, 8 runs: from 17 s (17 atoms, 588 k-points) to 2.4 min (68 atoms, 28 k-points, cell with vacuum) on 16 vCPUs (Intel Xeon), summing to 10 min.", "Together these used 5.2 vCPU-hours.", "These runs were for 4 cuts of its faces together."]}}